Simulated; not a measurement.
{"formula": "Dy6FeTe2", "space_group": "P-62m", "property": "phonon-limited electrical resistivity", "method": {"name": "An attempt at harmonic phonons and their coupling to each spin's electrons by linear response in PBEsol, without spin–orbit coupling", "program": "our DFT code", "known_error": "It leaves out magnons and disorder of the spins, and in our tests it gave 0.24 to 0.79 times the measured resistivities of seven magnets that are ordered at 300 K, and Fe's current a polarisation of 21%, against 77% measured in a film (arXiv:2412.20531), but no crystal in those tests has 4f moments."}, "notes": ["It's in PBEsol since we don't run r²SCAN's linear response on magnets.", "The remaining notes are on the crystal's structure and ground state.", "Dy is calculated as trivalent, with its 4f electrons held in the core, so their moment and levels are left out. Its PAW file is pslibrary's, regenerated with an added f projector that was set by agreement with VASP.", "The ground state's values with spin–orbit coupling are our DFT code's without it, plus the changes that VASP finds in r²SCAN, since our DFT code can't add it with our PAW files that hold 4f electrons in the core.", "r²SCAN+rVV10 can give a metal moments that are too large, or that the real one lacks, and can choose the wrong order."], "values": {"resistivity_300K_microohm_cm": null}, "structure": {"cell": {"a": 8.253, "c": 3.996}, "sites": [["Dy", "3f", 0.4004, 0, 0], ["Dy", "3g", 0.7622, 0, 0.5], ["Fe", "1a", 0, 0, 0], ["Te", "2d", "1/3", "2/3", 0.5]], "relaxed_in": "r²SCAN+rVV10", "starting_structure": "a measured one from the Crystallography Open Database"}, "ground_state": {"method": "r²SCAN+rVV10", "program": "our DFT code", "energy_above_hull_meV_per_atom": 2, "magnetic_order_without_4f_moments": "ferromagnetic"}, "notes_on_the_results": {"notes": ["No value is given. PBEsol loses its moments, so the response would be of another state than the ground state's. Either state may be the real one."]}, "run_times": {"this_property": ["Our DFT code, PBEsol single point, 3 runs (9 atoms): from 22 s (54 k-points, spin-polarised) to 1.7 min (468 k-points, spin-polarised) on 4 vCPUs (AMD EPYC), summing to 2.5 min.", "Our DFT code, PBEsol relaxation (9 atoms, 250 k-points, spin-polarised, 8 steps): 1.7 min on 16 vCPUs (AMD EPYC).", "Together these used 37 vCPU-minutes."]}}